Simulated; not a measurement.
{"formula": "Hg2TeO4", "space_group": "C2/c", "property": "band gap", "method": {"name": "HSE06, without phonons or spin–orbit coupling, but for the values that name the coupling", "program": "dft", "known_error": "In our tests on 150 semiconductors to which it gave 1 to 4 eV, HSE06 missed the measured gap by 0.3 eV on average, and was up to about 1 eV too narrow in ionic ones."}, "notes": ["HSE06's band edges were sought on its k-mesh, at points where the ground state's bands lie at or near their edges, and where its own levels pointed to a narrower gap. So a place that symmetry doesn't fix is usually taken from those bands, and is only rough.", "The change that spin–orbit coupling makes to the gap is from HSE06 made self-consistent with it.", "Coordinates of k are in the reciprocal axes of the conventional cell."], "values": {"band_gap_eV": 2.62, "gap_type": "indirect", "valence_top_at": "near k = (0.16, 0, −0.02)", "conduction_bottom_at": "near k = (0.48, 0, 0.03)", "least_direct_gap_eV": 2.73, "least_direct_gap_at": "near k = (0.42, 0, 0.03)", "band_gap_with_spin_orbit_eV": 2.65, "least_direct_gap_with_spin_orbit_eV": 2.76}, "structure": {"cell": {"a": 9.219, "b": 10.435, "c": 5.082, "beta": 108.74}, "sites": [["Hg", "8f", 0.1385, 0.1418, 0.2569], ["Te", "4e", 0, 0.5813, 0.25], ["O", "8f", 0.1205, 0.444, 0.1438], ["O", "8f", 0.1388, 0.2941, 0.7158]], "relaxed_in": "r²SCAN+rVV10", "starting_structure": "a calculated one, made by putting other elements into a structure from the Materials Project or the Crystallography Open Database and relaxing it with the learned potential PET-OMat"}, "ground_state": {"method": "r²SCAN+rVV10", "program": "dft", "energy_above_hull_meV_per_atom": 9, "band_gap_eV": 2.05, "band_gap_with_spin_orbit_eV": 2.08, "magnetic_order": "none"}, "notes_on_the_results": {"notes": ["At their nearest, the two edges' k-points lie 0.26 Å⁻¹ apart."]}, "run_times": {"this_property": ["HSE06 single point with band energies, 2 runs (14 atoms): 14 s (24 k-points, bands at 3 k-points) and 23 s (45 k-points, bands at 4 k-points) on 16 vCPUs.", "HSE06+SOC single point with band energies (14 atoms, 24 k-points, bands at 3 k-points): 2.3 min on 32 vCPUs (Intel Xeon).", "Together these used 82 vCPU-minutes."]}}